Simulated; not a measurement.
{"formula": "Mg5Pt6Zn", "space_group": "Immm", "property": "optical response and colour of a metal", "method": {"name": "r²SCAN", "program": "dft", "known_error": "In our tests on 21 metals, its reflectance near 633 nm missed the measured one by 4 percentage points in the median, but by 19 to 28 in copper, TiN and AuAl₂, and in an earlier test by 38 in VN."}, "notes": ["The spectrum is that of independent particles, without local fields or spin–orbit coupling. The free electrons' damping isn't calculated, but taken as 0.1 eV. The transitions between bands are smeared by 0.1 eV, and their lifetimes, which would smooth peaks and dips, are left out.", "A reflectance is a flat surface's at normal incidence, and the colour is that of its mirror reflection in daylight. They and ε are means over polarisations. The film is free-standing and has that mean ε, and the sunlight is AM1.5G. The sphere is far smaller than the wavelength, and a value for a range is a mean over photon energy.", "The lowest plasmon is taken as the first energy at which ε₁ rises through zero with an ε₂ under 2, or under 5 if that zero is sharp. The strongest peak of energy loss can lie far higher. Over 8 eV ε₁ often grazes zero, so the plasmon can be many eV wide, and another zero could have counted. Its energy hasn't been tested against measurement."], "caution": "The crystal's structure or ground state is in some doubt; see the notes after the results.", "structure": {"cell": {"a": 4.515, "b": 5.972, "c": 13.535}, "sites": [["Mg", "2a", 0, 0, 0], ["Mg", "4i", 0, 0, 0.3306], ["Mg", "4j", 0.5, 0, 0.1666], ["Pt", "4h", 0, 0.2443, 0.5], ["Pt", "8l", 0, 0.2531, 0.1637], ["Zn", "2d", 0.5, 0, 0.5]], "relaxed_in": "r²SCAN", "starting_structure": "a calculated one from the Alexandria database"}, "values": {"unscreened_plasma_energy_of_free_electrons_eV": 6.99, "least_unscreened_plasma_energy_over_polarisations_eV": 5.59, "polarisation_of_plasmon_and_onset": "along a", "lowest_plasmon_eV": 16.23, "interband_onset_eV": null, "reflectance_percent": {"450 nm": 58, "550 nm": 66, "633 nm": 68, "650 nm": 69}, "permittivity_at_633_nm": {"ε1": -11, "ε2": 15}, "interband_ε2": {"0.5 eV": 39, "0.75 eV": 22, "1 eV": 19, "1.25 eV": 18, "1.5 eV": 18, "2 eV": 14, "3 eV": 8.6, "5 eV": 5.2}, "plasmonic_quality_−ε1/ε2_at_633_nm": 0.74, "colour_CIELAB": {"L*": 85, "a*": -1, "b*": 6, "C*": 6}, "sunlight_absorbed_by_an_opaque_piece_percent": 28, "daylight_through_a_10_nm_film_percent": 29, "width_of_hyperbolic_range_eV": 0.0, "absorption_of_a_small_sphere_in_water_um2_per_um3": {"400 to 700 nm": 21, "700 to 1350 nm": 3.8}, "mean_interband_ε2_from_800_to_2500_nm": 21}, "ground_state": {"method": "r²SCAN", "program": "dft", "energy_above_hull_meV_per_atom": 28, "magnetic_order": "none"}, "notes_on_the_results": {"notes": ["The free electrons' plasma energy is 6.99 eV (7.7 along a, 5.6 along b and 7.5 along c). The plasmon is given for light polarised along a, where the crystal conducts best. That polarisation's ε₁ first rises through zero at 6.66 eV, but with an ε₂ of 3.0 that is too damped to count as a plasmon. With such a loss a zero counts only if its width is under a fifth of its energy, and this one's width is 3.44 eV. The lowest zero that is sharp, or has little loss, is the plasmon at 16.23 eV.", "For light polarised along a, the ε₂ of the transitions between bands is already over 1 at 0.3 eV, the lowest energy that is looked at, so no onset is given. A clear window, in which it stays under 1 just above the plasmon, is looked for only where the plasmon lies under 5 eV.", "At 633 nm, depending on the polarisation, it reflects 70% along a, 63% along b and 71% along c, a contrast of 8 points.", "The absorption of a small sphere of it in water has no strong, clear peak between 0.5 and 5 eV, but rises to 84 μm² per μm³ by 5 eV. The sphere's plasmon needs ε₁ near −3.5 and a small ε₂.", "From 6.63 eV to 7.19 eV, ε₁ is negative for one polarisation and positive for another. But to count as hyperbolic it has to be larger in size than ε₂ in both, and no such range is 0.05 eV wide. Within that stretch it comes nearest at 6.83 eV, where ε is 0.22 + 3.1i along a, −0.25 + 3.5i along b and 0.22 + 3.2i along c.", "The remaining notes are on the crystal's structure and ground state.", "Another structure of this formula, one built by analogy with a form of Mg₅Pt₆Cd, in space group Cmmm, lies 27 meV per atom below the crystal."]}, "run_times": {"this_property": ["r²SCAN single point with independent-particle optics (12 atoms, 320 k-points, 160-point k-mesh for the optics, 173 bands, k·p interpolation between the k-points): 3.0 min on 4 vCPUs (Intel Xeon)."]}}